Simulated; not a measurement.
{"material": "monolayer WSi₂N₄ on Sc(10-10)", "family": "contacts to monolayer semiconductors", "design": {"channel": "WSi2N4", "contact": "Sc", "face": "(10-10)"}, "system": "monolayer WSi₂N₄ on Sc(10-10)", "channel": "WSi₂N₄", "contact": "Sc", "contact_structure": "hcp", "contact_face": "(10-10)", "method": "One unstrained sheet on a slab of the contact, relaxed in r²SCAN+rVV10 by our DFT code, with 0.1 eV of Gaussian smearing, from a structure that the learned potential PET-MAD had chosen and relaxed. The free sheet's HSE06 band edges, with spin–orbit shifts from r²SCAN in VASP, are placed by the electrostatic potential at the sheet's innermost atoms. The values are the cells' weighted mean.", "check_against_measurements": {"summary": "Against published spectra of 18 monolayers on clean conductors (such as those of Bruix et al.), hole barriers were 0.20 eV off (root mean square, and 0.64 at worst), and the change from one channel to another 0.13 eV off, while three monolayer transistors' electron barriers (Xing et al. and Liu et al.) were 0.16 to 0.63 eV under the calculated ones. The change from one contact to another is much less sure: in those spectra it was 0.23 eV off, no better than predicting no change (0.20), and in devices, mostly of thicker flakes that were calculated as one sheet, it was 0.34 eV off against 0.42, a gain that rests on one laboratory's series, with only 5 of 14 large calculated changes measured at half their size or more. One more measured contact gave no result, as its relaxation didn't settle. A later comparison, with one spectrum each of MoSSe, WSSe, PtTe₂, phosphorene, arsenene and PbI₂ (such as that of Sakano et al.), was worse: their hole barriers were 0.38 eV off (0.73 for phosphorene), and a change of channel 0.41 eV, against 0.73 for predicting none. Beyond those, only the dichalcogenides of Mo and W, PtSe₂, InSe and GaSe were compared. The other properties, the metallic compounds and most of the other contacts weren't.", "properties": {"electron barrier": {"bar": "missed, with an error of 0.23 eV in a change of contact in spectra, against 0.20 for predicting no change, though it met the bar in devices and, over all the spectra, for a change of channel", "least_change_taken_as_resolved": "0.45 eV"}, "hole barrier": {"bar": "missed, with an error of 0.23 eV in a change of contact in spectra, against 0.20 for predicting no change, though it met the bar in devices and, over all the spectra, for a change of channel", "least_change_taken_as_resolved": "0.45 eV"}}, "failed": {"a barrier's change between two contacts, against spectra": "an error in a change of 0.23 eV, against a bar of 0.40 and 0.20 for predicting no change, though it beat that against devices"}}, "limits": "This is an ideal, clean and static contact to an undoped sheet, unlike a metal that is evaporated straight onto one. The free sheet's edges are moved rigidly, which leaves out the contact's screening of the gap and the mixing of their states. Barriers read from transistors can be far lower. Only pure Fe, Co and Ni have spin, and no charge density wave is looked for, though a contact's free top layer can relax into one. The sheet can shift one thin slab's work function by up to about 0.3 eV.", "caution": "Some of these results are doubtful; see the notes after them.", "definitions": "The electron barrier is the sheet's conduction edge less the Fermi level, and the hole barrier the Fermi level less its valence edge. The spacing is between the two facing planes of atoms. The work of separation parts the two without letting either relax.", "free_sheet": {"structure": "MoSi₂N₄ type (α₁)", "lattice_A": [2.892, 2.892], "ionisation_energy_eV": 5.548, "electron_affinity_eV": 2.854}, "values": {"electron_barrier_eV": 0.059, "hole_barrier_eV": 2.635, "work_function_of_slab_underside_eV": 3.662, "vacuum_level_change_on_adding_sheet_eV": -0.745, "rigid_work_of_separation_J_per_m2": 0.38, "spacing_between_outer_planes_A": 2.657}, "cells": [{"contact_thickness": "6 planes", "contact_strains": [0.0164, -0.0312], "area_A2": 101.39, "weight": 0.5, "values": {"electron_barrier_eV": 0.06, "hole_barrier_eV": 2.634, "work_function_of_slab_underside_eV": 3.647, "vacuum_level_change_on_adding_sheet_eV": -0.728, "rigid_work_of_separation_J_per_m2": 0.387, "spacing_between_outer_planes_A": 2.622}, "largest_force_eV_per_A": 0.031, "structure_from_learned_potential": {"cell_A": [[0.0, 5.009, 0.0], [-20.243, 0.0, 0.0], [0.0, 0.0, 30.088]], "symbols": ["W", "N", "Si", "N", "N", "Si", "N", "W", "N", "Si", "N", "N", "Si", "N", "W", "N", "Si", "N", "N", "Si", "N", "W", "N", "Si", "N", "N", "Si", "N", "W", "N", "Si", "N", "N", "Si", "N", "W", "N", "Si", "N", "N", "Si", "N", "W", "N", "Si", "N", "N", "Si", "N", "W", "N", "Si", "N", "N", "Si", "N", "W", "N", "Si", "N", "N", "Si", "N", "W", "N", "Si", "N", "N", "Si", "N", "W", "N", "Si", "N", "N", "Si", "N", "W", "N", "Si", "N", "N", "Si", "N", "W", "N", "Si", "N", "N", "Si", "N", "W", "N", "Si", "N", "N", "Si", "N", "Sc", "Sc", "Sc", "Sc", "Sc", "Sc", "Sc", "Sc", "Sc", "Sc", "Sc", "Sc", "Sc", "Sc", "Sc", "Sc", "Sc", "Sc", "Sc", "Sc", "Sc", "Sc", "Sc", "Sc", "Sc", "Sc", "Sc", "Sc", "Sc", "Sc", "Sc", "Sc", "Sc", "Sc", "Sc", "Sc"], "positions_A": [[-20.745, 4.3, 19.571], [-20.736, 5.972, 20.834], [-20.736, 5.967, 22.564], [-19.284, 5.129, 23.048], [-20.762, 5.964, 18.289], [-20.78, 5.989, 16.611], [-19.358, 5.13, 15.972], [-22.189, 6.81, 19.585], [-22.185, 8.476, 20.85], [-22.185, 8.474, 22.579], [-20.732, 7.638, 23.069], [-22.196, 8.486, 18.302], [-22.198, 8.478, 16.613], [-20.771, 7.644, 16.042], [-17.854, 4.292, 19.531], [-17.844, 5.964, 20.793], [-17.843, 5.96, 22.524], [-16.396, 5.12, 23.011], [-17.873, 5.951, 18.241], [-17.894, 5.974, 16.555], [-16.451, 5.121, 15.931], [-19.3, 6.802, 19.547], [-19.29, 8.468, 20.816], [-19.289, 8.467, 22.546], [-17.839, 7.628, 23.032], [-19.312, 8.48, 18.271], [-19.32, 8.462, 16.582], [-17.885, 7.637, 16.01], [-14.959, 4.287, 19.5], [-14.956, 5.958, 20.761], [-14.957, 5.954, 22.494], [-13.514, 5.117, 22.997], [-14.967, 5.945, 18.203], [-14.975, 5.963, 16.513], [-13.508, 5.117, 15.912], [-16.407, 6.792, 19.505], [-16.4, 8.46, 20.777], [-16.399, 8.459, 22.508], [-14.955, 7.621, 23.004], [-16.415, 8.472, 18.233], [-16.422, 8.449, 16.545], [-14.972, 7.632, 15.969], [-12.065, 4.288, 19.503], [-12.071, 5.959, 20.764], [-12.072, 5.955, 22.497], [-10.633, 5.122, 23.017], [-12.054, 5.945, 18.206], [-12.042, 5.964, 16.516], [-10.567, 5.122, 15.935], [-13.512, 6.789, 19.487], [-13.514, 8.457, 20.761], [-13.515, 8.456, 22.493], [-12.074, 7.622, 23.007], [-13.511, 8.469, 18.214], [-13.509, 8.443, 16.524], [-12.045, 7.633, 15.973], [-9.171, 4.294, 19.538], [-9.183, 5.965, 20.8], [-9.185, 5.961, 22.532], [-7.742, 5.131, 23.056], [-9.151, 5.952, 18.248], [-9.125, 5.976, 16.562], [-7.665, 5.132, 15.979], [-10.617, 6.794, 19.51], [-10.628, 8.461, 20.782], [-10.629, 8.46, 22.514], [-9.188, 7.63, 23.039], [-10.608, 8.474, 18.238], [-10.598, 8.451, 16.551], [-9.136, 7.639, 16.016], [-6.28, 4.301, 19.577], [-6.29, 5.973, 20.84], [-6.291, 5.969, 22.57], [-4.843, 5.138, 23.084], [-6.264, 5.964, 18.297], [-6.244, 5.99, 16.62], [-4.809, 5.142, 16.009], [-7.726, 6.803, 19.555], [-7.737, 8.47, 20.823], [-7.739, 8.469, 22.554], [-6.293, 7.64, 23.075], [-7.713, 8.482, 18.278], [-7.702, 8.465, 16.59], [-6.255, 7.644, 16.049], [-3.391, 4.304, 19.592], [-3.391, 5.975, 20.856], [-3.392, 5.971, 22.585], [-1.939, 5.137, 23.08], [-3.392, 5.97, 18.317], [-3.392, 5.996, 16.643], [-1.976, 5.141, 16.006], [-4.836, 6.811, 19.589], [-4.84, 8.476, 20.853], [-4.842, 8.474, 22.582], [-3.391, 7.643, 23.088], [-4.83, 8.486, 18.306], [-4.826, 8.478, 16.616], [-3.392, 7.648, 16.061], [0.046, -0.014, 13.647], [-3.37, -0.029, 13.7], [-6.786, -0.014, 13.652], [-10.162, 0.006, 13.589], [-13.495, 0.02, 13.562], [-16.827, 0.008, 13.588], [-18.505, 2.502, 12.605], [-1.659, 2.495, 12.594], [-5.076, 2.496, 12.589], [-8.477, 2.501, 12.604], [-11.838, 2.516, 12.631], [-15.148, 2.518, 12.631], [-18.556, 0.0, 10.866], [-1.687, 0.0, 10.866], [-5.061, 0.0, 10.866], [-8.435, 0.0, 10.866], [-11.808, 0.0, 10.866], [-15.182, 0.0, 10.866], [-16.869, 2.504, 9.812], [-20.243, 2.504, 9.812], [-3.374, 2.504, 9.812], [-6.748, 2.504, 9.812], [-10.122, 2.504, 9.812], [-13.495, 2.504, 9.812], [-16.869, 0.0, 8.056], [-20.243, 0.0, 8.056], [-3.374, 0.0, 8.056], [-6.748, 0.0, 8.056], [-10.122, 0.0, 8.056], [-13.495, 0.0, 8.056], [-15.182, 2.504, 7.0], [-18.556, 2.504, 7.0], [-1.687, 2.504, 7.0], [-5.061, 2.504, 7.0], [-8.435, 2.504, 7.0], [-11.808, 2.504, 7.0]]}, "structure_after_dft": {"cell_A": [[0.0, 5.009, 0.0], [-20.243, 0.0, 0.0], [0.0, 0.0, 30.088]], "symbols": ["W", "N", "Si", "N", "N", "Si", "N", "W", "N", "Si", "N", "N", "Si", "N", "W", "N", "Si", "N", "N", "Si", "N", "W", "N", "Si", "N", "N", "Si", "N", "W", "N", "Si", "N", "N", "Si", "N", "W", "N", "Si", "N", "N", "Si", "N", "W", "N", "Si", "N", "N", "Si", "N", "W", "N", "Si", "N", "N", "Si", "N", "W", "N", "Si", "N", "N", "Si", "N", "W", "N", "Si", "N", "N", "Si", "N", "W", "N", "Si", "N", "N", "Si", "N", "W", "N", "Si", "N", "N", "Si", "N", "W", "N", "Si", "N", "N", "Si", "N", "W", "N", "Si", "N", "N", "Si", "N", "Sc", "Sc", "Sc", "Sc", "Sc", "Sc", "Sc", "Sc", "Sc", "Sc", "Sc", "Sc", "Sc", "Sc", "Sc", "Sc", "Sc", "Sc", "Sc", "Sc", "Sc", "Sc", "Sc", "Sc", "Sc", "Sc", "Sc", "Sc", "Sc", "Sc", "Sc", "Sc", "Sc", "Sc", "Sc", "Sc"], "positions_A": [[-20.77, 4.231, 19.654], [-20.756, 5.905, 20.897], [-20.756, 5.904, 22.631], [-19.302, 5.066, 23.097], [-20.788, 5.891, 18.399], [-20.807, 5.906, 16.683], [-19.391, 5.059, 16.087], [-22.215, 6.739, 19.669], [-22.207, 8.407, 20.919], [-22.207, 8.41, 22.652], [-20.752, 7.575, 23.125], [-22.224, 8.415, 18.422], [-22.229, 8.397, 16.698], [-20.802, 7.564, 16.195], [-17.879, 4.228, 19.6], [-17.862, 5.9, 20.841], [-17.863, 5.897, 22.577], [-16.415, 5.057, 23.046], [-17.902, 5.884, 18.333], [-17.924, 5.901, 16.608], [-16.487, 5.059, 16.024], [-19.324, 6.736, 19.62], [-19.308, 8.402, 20.874], [-19.308, 8.404, 22.608], [-17.857, 7.565, 23.075], [-19.342, 8.415, 18.375], [-19.35, 8.395, 16.65], [-17.914, 7.569, 16.143], [-14.986, 4.226, 19.557], [-14.979, 5.897, 20.797], [-14.979, 5.892, 22.534], [-13.54, 5.053, 23.026], [-14.995, 5.881, 18.275], [-15.003, 5.9, 16.53], [-13.531, 5.059, 16.002], [-16.431, 6.73, 19.56], [-16.42, 8.396, 20.82], [-16.42, 8.397, 22.556], [-14.977, 7.557, 23.036], [-16.446, 8.414, 18.324], [-16.453, 8.395, 16.6], [-14.999, 7.583, 16.105], [-12.09, 4.226, 19.562], [-12.1, 5.898, 20.802], [-12.099, 5.893, 22.539], [-10.663, 5.058, 23.054], [-12.078, 5.881, 18.283], [-12.066, 5.9, 16.543], [-10.584, 5.06, 16.032], [-13.538, 6.728, 19.537], [-13.54, 8.393, 20.799], [-13.539, 8.394, 22.534], [-12.102, 7.558, 23.04], [-13.536, 8.414, 18.305], [-13.536, 8.397, 16.582], [-12.073, 7.579, 16.109], [-9.198, 4.228, 19.61], [-9.215, 5.901, 20.85], [-9.214, 5.898, 22.586], [-7.774, 5.068, 23.106], [-9.175, 5.886, 18.344], [-9.152, 5.902, 16.621], [-7.689, 5.059, 16.1], [-10.645, 6.731, 19.569], [-10.658, 8.396, 20.828], [-10.658, 8.398, 22.563], [-9.22, 7.567, 23.084], [-10.629, 8.414, 18.331], [-10.622, 8.395, 16.606], [-9.161, 7.568, 16.151], [-6.307, 4.232, 19.662], [-6.32, 5.905, 20.905], [-6.319, 5.905, 22.638], [-4.87, 5.075, 23.143], [-6.291, 5.892, 18.408], [-6.275, 5.907, 16.694], [-4.839, 5.058, 16.155], [-7.753, 6.736, 19.63], [-7.768, 8.403, 20.883], [-7.768, 8.406, 22.617], [-6.323, 7.576, 23.132], [-7.735, 8.415, 18.385], [-7.727, 8.396, 16.66], [-6.279, 7.563, 16.203], [-3.417, 4.233, 19.682], [-3.416, 5.907, 20.925], [-3.416, 5.908, 22.658], [-1.961, 5.074, 23.139], [-3.418, 5.894, 18.432], [-3.42, 5.908, 16.72], [-2.004, 5.058, 16.149], [-4.862, 6.74, 19.673], [-4.868, 8.407, 20.923], [-4.868, 8.411, 22.656], [-3.415, 7.58, 23.149], [-4.856, 8.415, 18.426], [-4.852, 8.397, 16.702], [-3.42, 7.562, 16.223], [0.062, 0.004, 13.494], [-3.368, -0.01, 13.47], [-6.802, 0.0, 13.488], [-10.192, 0.021, 13.51], [-13.504, 0.03, 13.513], [-16.803, 0.024, 13.513], [-18.511, 2.515, 12.45], [-1.66, 2.506, 12.425], [-5.08, 2.505, 12.422], [-8.48, 2.513, 12.445], [-11.835, 2.515, 12.475], [-15.162, 2.513, 12.482], [-18.556, 0.0, 10.718], [-1.687, 0.0, 10.718], [-5.061, 0.0, 10.718], [-8.435, 0.0, 10.718], [-11.808, 0.0, 10.718], [-15.182, 0.0, 10.718], [-16.869, 2.504, 9.654], [-20.243, 2.504, 9.654], [-3.374, 2.504, 9.654], [-6.748, 2.504, 9.654], [-10.122, 2.504, 9.654], [-13.495, 2.504, 9.654], [-16.869, 0.0, 7.926], [-20.243, 0.0, 7.926], [-3.374, 0.0, 7.926], [-6.748, 0.0, 7.926], [-10.122, 0.0, 7.926], [-13.495, 0.0, 7.926], [-15.182, 2.504, 6.896], [-18.556, 2.504, 6.896], [-1.687, 2.504, 6.896], [-5.061, 2.504, 6.896], [-8.435, 2.504, 6.896], [-11.808, 2.504, 6.896]]}}, {"contact_thickness": "8 planes", "contact_strains": [0.0164, -0.0312], "area_A2": 101.39, "weight": 0.5, "values": {"electron_barrier_eV": 0.057, "hole_barrier_eV": 2.637, "work_function_of_slab_underside_eV": 3.676, "vacuum_level_change_on_adding_sheet_eV": -0.763, "rigid_work_of_separation_J_per_m2": 0.374, "spacing_between_outer_planes_A": 2.692}, "largest_force_eV_per_A": 0.031, "structure_from_learned_potential": {"cell_A": [[0.0, 5.009, 0.0], [-20.243, 0.0, 0.0], [0.0, 0.0, 32.986]], "symbols": ["W", "N", "Si", "N", "N", "Si", "N", "W", "N", "Si", "N", "N", "Si", "N", "W", "N", "Si", "N", "N", "Si", "N", "W", "N", "Si", "N", "N", "Si", "N", "W", "N", "Si", "N", "N", "Si", "N", "W", "N", "Si", "N", "N", "Si", "N", "W", "N", "Si", "N", "N", "Si", "N", "W", "N", "Si", "N", "N", "Si", "N", "W", "N", "Si", "N", "N", "Si", "N", "W", "N", "Si", "N", "N", "Si", "N", "W", "N", "Si", "N", "N", "Si", "N", "W", "N", "Si", "N", "N", "Si", "N", "W", "N", "Si", "N", "N", "Si", "N", "W", "N", "Si", "N", "N", "Si", "N", "Sc", "Sc", "Sc", "Sc", "Sc", "Sc", "Sc", "Sc", "Sc", "Sc", "Sc", "Sc", "Sc", "Sc", "Sc", "Sc", "Sc", "Sc", "Sc", "Sc", "Sc", "Sc", "Sc", "Sc", "Sc", "Sc", "Sc", "Sc", "Sc", "Sc", "Sc", "Sc", "Sc", "Sc", "Sc", "Sc", "Sc", "Sc", "Sc", "Sc", "Sc", "Sc", "Sc", "Sc", "Sc", "Sc", "Sc", "Sc"], "positions_A": [[-30.473, 4.3, 22.49], [-30.471, 5.972, 23.754], [-30.472, 5.97, 25.483], [-29.018, 5.135, 25.975], [-30.478, 5.966, 21.215], [-30.481, 5.99, 19.54], [-29.067, 5.134, 18.901], [-31.918, 6.808, 22.49], [-31.922, 8.474, 23.754], [-31.923, 8.474, 25.484], [-30.471, 7.642, 25.986], [-31.914, 8.483, 21.207], [-31.911, 8.474, 19.518], [-30.479, 7.641, 18.96], [-27.584, 4.295, 22.462], [-27.573, 5.967, 23.724], [-27.574, 5.964, 25.455], [-26.121, 5.125, 25.937], [-27.602, 5.957, 21.179], [-27.622, 5.981, 19.498], [-26.197, 5.123, 18.858], [-29.028, 6.805, 22.478], [-29.022, 8.472, 23.744], [-29.022, 8.471, 25.473], [-27.569, 7.635, 25.96], [-29.037, 8.481, 21.197], [-29.04, 8.47, 19.507], [-27.613, 7.637, 18.935], [-24.692, 4.288, 22.418], [-24.682, 5.959, 23.679], [-24.682, 5.956, 25.411], [-23.235, 5.116, 25.899], [-24.71, 5.945, 21.126], [-24.73, 5.967, 19.439], [-23.282, 5.116, 18.817], [-26.138, 6.796, 22.434], [-26.127, 8.463, 23.704], [-26.127, 8.463, 25.434], [-24.678, 7.624, 25.919], [-26.152, 8.475, 21.159], [-26.159, 8.455, 19.47], [-24.722, 7.632, 18.897], [-21.798, 4.283, 22.39], [-21.796, 5.954, 23.65], [-21.797, 5.95, 25.384], [-20.356, 5.113, 25.89], [-21.802, 5.94, 21.092], [-21.806, 5.958, 19.401], [-20.336, 5.113, 18.804], [-23.245, 6.787, 22.391], [-23.239, 8.455, 23.664], [-23.239, 8.455, 25.396], [-21.795, 7.617, 25.894], [-23.252, 8.468, 21.12], [-23.257, 8.443, 19.432], [-21.804, 7.628, 18.86], [-18.904, 4.285, 22.4], [-18.912, 5.956, 23.66], [-18.914, 5.952, 25.393], [-17.474, 5.12, 25.916], [-18.89, 5.942, 21.103], [-18.874, 5.961, 19.413], [-17.4, 5.12, 18.833], [-20.35, 6.786, 22.38], [-20.354, 8.453, 23.654], [-20.356, 8.453, 25.386], [-18.916, 7.62, 25.903], [-20.348, 8.466, 21.108], [-20.343, 8.44, 19.419], [-18.878, 7.631, 18.873], [-16.01, 4.292, 22.44], [-16.024, 5.963, 23.702], [-16.026, 5.96, 25.433], [-14.583, 5.131, 25.958], [-15.989, 5.95, 21.152], [-15.963, 5.974, 19.467], [-14.505, 5.129, 18.882], [-17.456, 6.791, 22.41], [-17.468, 8.459, 23.682], [-17.47, 8.458, 25.413], [-16.029, 7.63, 25.94], [-17.445, 8.472, 21.138], [-17.433, 8.449, 19.45], [-15.974, 7.635, 18.918], [-13.119, 4.298, 22.48], [-13.129, 5.971, 23.744], [-13.13, 5.968, 25.473], [-11.68, 5.138, 25.984], [-13.105, 5.962, 21.202], [-13.088, 5.987, 19.525], [-11.658, 5.137, 18.911], [-14.565, 6.801, 22.459], [-14.577, 8.468, 23.726], [-14.579, 8.468, 25.456], [-13.132, 7.639, 25.977], [-14.551, 8.479, 21.18], [-14.541, 8.463, 19.491], [-13.096, 7.64, 18.951], [-0.008, 0.018, 16.448], [-3.343, 0.009, 16.467], [-6.705, -0.01, 16.522], [-10.112, -0.028, 16.584], [-13.529, -0.017, 16.552], [-16.912, 0.003, 16.484], [-18.586, 2.514, 15.499], [-1.668, 2.518, 15.507], [-5.019, 2.504, 15.486], [-8.406, 2.497, 15.475], [-11.816, 2.495, 15.474], [-15.219, 2.501, 15.48], [-18.556, 0.0, 13.77], [-1.687, 0.0, 13.77], [-5.061, 0.0, 13.77], [-8.435, 0.0, 13.77], [-11.808, 0.0, 13.77], [-15.182, 0.0, 13.77], [-16.869, 2.504, 12.74], [-20.243, 2.504, 12.74], [-3.374, 2.504, 12.74], [-6.748, 2.504, 12.74], [-10.122, 2.504, 12.74], [-13.495, 2.504, 12.74], [-16.869, 0.0, 10.796], [-20.243, 0.0, 10.796], [-3.374, 0.0, 10.796], [-6.748, 0.0, 10.796], [-10.122, 0.0, 10.796], [-13.495, 0.0, 10.796], [-15.182, 2.504, 9.792], [-18.556, 2.504, 9.792], [-1.687, 2.504, 9.792], [-5.061, 2.504, 9.792], [-8.435, 2.504, 9.792], [-11.808, 2.504, 9.792], [-15.182, 0.0, 8.054], [-18.556, 0.0, 8.054], [-1.687, 0.0, 8.054], [-5.061, 0.0, 8.054], [-8.435, 0.0, 8.054], [-11.808, 0.0, 8.054], [-13.495, 2.504, 7.0], [-16.869, 2.504, 7.0], [-20.243, 2.504, 7.0], [-3.374, 2.504, 7.0], [-6.748, 2.504, 7.0], [-10.122, 2.504, 7.0]]}, "structure_after_dft": {"cell_A": [[0.0, 5.009, 0.0], [-20.243, 0.0, 0.0], [0.0, 0.0, 32.986]], "symbols": ["W", "N", "Si", "N", "N", "Si", "N", "W", "N", "Si", "N", "N", "Si", "N", "W", "N", "Si", "N", "N", "Si", "N", "W", "N", "Si", "N", "N", "Si", "N", "W", "N", "Si", "N", "N", "Si", "N", "W", "N", "Si", "N", "N", "Si", "N", "W", "N", "Si", "N", "N", "Si", "N", "W", "N", "Si", "N", "N", "Si", "N", "W", "N", "Si", "N", "N", "Si", "N", "W", "N", "Si", "N", "N", "Si", "N", "W", "N", "Si", "N", "N", "Si", "N", "W", "N", "Si", "N", "N", "Si", "N", "W", "N", "Si", "N", "N", "Si", "N", "W", "N", "Si", "N", "N", "Si", "N", "Sc", "Sc", "Sc", "Sc", "Sc", "Sc", "Sc", "Sc", "Sc", "Sc", "Sc", "Sc", "Sc", "Sc", "Sc", "Sc", "Sc", "Sc", "Sc", "Sc", "Sc", "Sc", "Sc", "Sc", "Sc", "Sc", "Sc", "Sc", "Sc", "Sc", "Sc", "Sc", "Sc", "Sc", "Sc", "Sc", "Sc", "Sc", "Sc", "Sc", "Sc", "Sc", "Sc", "Sc", "Sc", "Sc", "Sc", "Sc"], "positions_A": [[-30.502, 4.203, 22.599], [-30.498, 5.877, 23.843], [-30.498, 5.878, 25.576], [-29.043, 5.044, 26.054], [-30.507, 5.864, 21.348], [-30.512, 5.877, 19.635], [-29.093, 5.029, 19.065], [-31.947, 6.71, 22.596], [-31.95, 8.378, 23.845], [-31.95, 8.382, 25.578], [-30.497, 7.55, 26.068], [-31.944, 8.385, 21.348], [-31.942, 8.367, 19.622], [-30.511, 7.531, 19.142], [-27.611, 4.201, 22.567], [-27.597, 5.875, 23.809], [-27.598, 5.874, 25.543], [-26.145, 5.036, 26.011], [-27.629, 5.861, 21.31], [-27.648, 5.876, 19.593], [-26.226, 5.032, 19.0], [-29.056, 6.709, 22.582], [-29.047, 8.377, 23.833], [-29.047, 8.38, 25.566], [-27.593, 7.544, 26.038], [-29.067, 8.385, 21.335], [-29.073, 8.367, 19.609], [-27.642, 7.534, 19.11], [-24.72, 4.198, 22.516], [-24.705, 5.871, 23.757], [-24.706, 5.868, 25.493], [-23.26, 5.028, 25.967], [-24.739, 5.854, 21.247], [-24.758, 5.872, 19.521], [-23.314, 5.032, 18.942], [-26.165, 6.706, 22.532], [-26.151, 8.372, 23.787], [-26.151, 8.374, 25.521], [-24.701, 7.535, 25.992], [-26.182, 8.386, 21.287], [-26.19, 8.366, 19.56], [-24.749, 7.541, 19.062], [-21.826, 4.198, 22.484], [-21.823, 5.869, 23.724], [-21.823, 5.864, 25.461], [-20.384, 5.026, 25.958], [-21.831, 5.852, 21.203], [-21.835, 5.872, 19.462], [-20.361, 5.033, 18.93], [-23.272, 6.701, 22.481], [-23.264, 8.367, 23.741], [-23.264, 8.368, 25.476], [-21.822, 7.529, 25.962], [-23.284, 8.386, 21.244], [-23.289, 8.367, 19.519], [-21.833, 7.553, 19.035], [-18.932, 4.198, 22.498], [-18.943, 5.87, 23.738], [-18.942, 5.865, 25.474], [-17.505, 5.032, 25.99], [-18.918, 5.853, 21.224], [-18.905, 5.872, 19.492], [-17.429, 5.032, 18.971], [-20.38, 6.7, 22.469], [-20.383, 8.365, 23.731], [-20.383, 8.367, 25.466], [-18.946, 7.532, 25.975], [-20.374, 8.386, 21.235], [-20.373, 8.368, 19.51], [-18.912, 7.545, 19.046], [-16.04, 4.2, 22.544], [-16.056, 5.873, 23.786], [-16.054, 5.871, 25.521], [-14.612, 5.041, 26.038], [-16.02, 5.858, 21.283], [-15.999, 5.874, 19.562], [-14.543, 5.03, 19.04], [-17.486, 6.704, 22.507], [-17.5, 8.369, 23.765], [-17.499, 8.371, 25.5], [-16.06, 7.54, 26.018], [-17.471, 8.386, 21.266], [-17.464, 8.366, 19.539], [-16.007, 7.538, 19.089], [-13.149, 4.203, 22.589], [-13.158, 5.877, 23.833], [-13.158, 5.877, 25.566], [-11.708, 5.046, 26.066], [-13.137, 5.863, 21.337], [-13.126, 5.877, 19.622], [-11.694, 5.029, 19.082], [-14.595, 6.708, 22.563], [-14.608, 8.375, 23.815], [-14.607, 8.378, 25.549], [-13.161, 7.548, 26.059], [-14.58, 8.386, 21.317], [-14.573, 8.366, 19.591], [-13.129, 7.532, 19.132], [-0.022, 0.02, 16.378], [-3.324, 0.017, 16.377], [-6.686, 0.004, 16.354], [-10.105, -0.009, 16.322], [-13.534, -0.005, 16.331], [-16.933, 0.01, 16.365], [-18.58, 2.514, 15.287], [-1.678, 2.513, 15.3], [-5.028, 2.513, 15.279], [-8.408, 2.506, 15.261], [-11.816, 2.502, 15.255], [-15.215, 2.508, 15.268], [-18.556, 0.0, 13.576], [-1.687, 0.0, 13.576], [-5.061, 0.0, 13.576], [-8.435, 0.0, 13.576], [-11.808, 0.0, 13.576], [-15.182, 0.0, 13.576], [-16.869, 2.504, 12.546], [-20.243, 2.504, 12.546], [-3.374, 2.504, 12.546], [-6.748, 2.504, 12.546], [-10.122, 2.504, 12.546], [-13.495, 2.504, 12.546], [-16.869, 0.0, 10.604], [-20.243, 0.0, 10.604], [-3.374, 0.0, 10.604], [-6.748, 0.0, 10.604], [-10.122, 0.0, 10.604], [-13.495, 0.0, 10.604], [-15.182, 2.504, 9.585], [-18.556, 2.504, 9.585], [-1.687, 2.504, 9.585], [-5.061, 2.504, 9.585], [-8.435, 2.504, 9.585], [-11.808, 2.504, 9.585], [-15.182, 0.0, 7.869], [-18.556, 0.0, 7.869], [-1.687, 0.0, 7.869], [-5.061, 0.0, 7.869], [-8.435, 0.0, 7.869], [-11.808, 0.0, 7.869], [-13.495, 2.504, 6.83], [-16.869, 2.504, 6.83], [-20.243, 2.504, 6.83], [-3.374, 2.504, 6.83], [-6.748, 2.504, 6.83], [-10.122, 2.504, 6.83]]}}], "notes_on_the_results": {"notes": ["in the slab's own method the sheet's conduction edge lies at −0.06 eV from the Fermi level, so with 0.1 eV of smearing electrons enter that band and hold the Fermi level there; the electron barrier uses HSE06's edge with its spin–orbit shift, which lies at +0.12 eV from that one", "some of the sheet's atoms lie about a bond's length from the contact's, so mixed states may lie in its gap"]}, "run_times": ["starting structure from the learned potential PET-MAD, 2 runs (134 to 146 atoms): 136 to 143 s each on 16 vCPUs (AMD EPYC).", "r²SCAN+rVV10 relaxation in our DFT code, 2 runs (134 to 146 atoms): 1,930 to 2,178 s each on 60 vCPUs (AMD EPYC, Intel Xeon).", "r²SCAN+rVV10 single point in our DFT code, 2 runs (134 to 146 atoms): 189 to 212 s each on 60 vCPUs (AMD EPYC, Intel Xeon).", "r²SCAN+rVV10 single points on the whole and its two parts in our DFT code, 2 runs (134 to 146 atoms): 410 to 522 s each on 60 vCPUs (Intel Xeon)."]}